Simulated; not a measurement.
{"formula": "In2Se3", "space_group": "I4_1md", "property": "large polarons", "method": {"name": "r²SCAN+rVV10, by Fröhlich's model and Feynman's solution of it, from the band masses, the Born charges and the vibrations at Γ, with the response to a field in r²SCAN", "program": "dft", "known_error": "In our tests on six simple semiconductors and halides, the electrons' coupling lay within 20% of the value that follows from measurements in five (listed by Devreese, arXiv:cond-mat/0004497) and was half of it in CuCl (whose measured phonon we took from memory), and holes, edges of d or f bands and compounds of Pb, Bi or Po weren't tested."}, "notes": ["Spin–orbit coupling is left out. Where an edge is made of the levels of In or Se, other than s levels, it can change that carrier's mass severalfold, and the other values change with the mass.", "Masses are in electron masses, at the polar phonons' energy from each band edge, and α is the Fröhlich coupling. The model leaves out short-range forces, which can trap a carrier whatever its α.", "The remaining notes are on the crystal's structure and ground state.", "The gap in r²SCAN+rVV10 is typically 20 to 30% too narrow, by our tests."], "caution": "The crystal's structure or ground state is in some doubt; see the notes after the results.", "values": {"electron_frohlich_coupling": 0.853, "electron_polaron_binding_meV": 17, "electron_polaron_mass_m_e": 0.26, "hole_frohlich_coupling": 1.72, "hole_polaron_binding_meV": 36, "hole_polaron_mass_m_e": 1.5, "mean_longitudinal_polar_phonon_meV": 20}, "structure": {"cell": {"a": 7.512, "c": 11.767}, "sites": [["In", "8b", 0, 0.2358, 0], ["Se", "4a", 0, 0, 0.616], ["Se", "8b", 0, 0.2417, 0.2204]], "relaxed_in": "r²SCAN+rVV10", "starting_structure": "a calculated one from the Alexandria database"}, "ground_state": {"method": "r²SCAN+rVV10", "program": "dft", "energy_above_hull_meV_per_atom": 46, "magnetic_order": "none"}, "notes_on_the_results": {"notes": ["ε∞ is 5.26 and ε₀ is 8.17, and 1/ε∞ − 1/ε₀, as a mean over directions, is 0.0674. The longitudinal polar modes that screen most lie between 6 and 31 meV. One mean stands for them only roughly.", "Electrons, at Γ: the conductivity mass is 0.22, and α uses ⟨√m⟩² = 0.22. Summed over the polar modes, α is 0.85, and with a mean phonon of 20 meV the length √(ħ/2mω) is 29.3 Å. The polaron is bound by 17.5 meV, and its mass is 0.26.", "Holes, at Γ: the conductivity mass is 0.99, and α uses ⟨√m⟩² = 0.92, over 2 bands. Summed over the polar modes, α is 1.72, and with a mean phonon of 20 meV the length √(ħ/2mω) is 14.3 Å. The polaron is bound by 35.9 meV, and its mass is 1.5. With the band's anisotropy, the coupling is taken to add to the polaron's mass as α = 2.00 would in a round band. The bands' mixing, which is left out, would make the polaron heavier. By direction and band, the masses run from about 0.20 to 2.5 or more, so one mass stands for them only roughly.", "The remaining notes are on the crystal's structure and ground state.", "The crystal lies 46 meV per atom above another structure of this formula, one built by analogy with a form of In₂S₃, in space group I4_1/amd.", "Another structure of this formula, a measured one (COD 2106380) in space group P6_1, lies 42 meV per atom below the crystal."]}, "run_times": {"this_property": ["r²SCAN+rVV10 finite-difference Γ-point phonons with their ground state (10 atoms, 75 k-points): 72 s on 16 vCPUs (AMD EPYC).", "r²SCAN DFPT permittivity and Born charges with their ground state (10 atoms, 75 k-points, further k-points of its own for the field's response): 37 s on 16 vCPUs (AMD EPYC).", "r²SCAN+rVV10 single point with band energies (10 atoms, 3×3×3 k-mesh, bands at 49 k-points): 12 s on 16 vCPUs (AMD EPYC).", "r²SCAN+rVV10 single point with band energies, 3 runs (10 atoms, 3×3×3 k-mesh): from 9 s (bands at 4 k-points) to 12 s (bands at 5 k-points) on 4 vCPUs (AMD EPYC), summing to 30 s.", "Together these used 34 vCPU-minutes."]}}